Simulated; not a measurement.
{"formula": "Sr2CeIrO6", "space_group": "P2_1/c", "property": "magnetic ordering temperature, exchange couplings and magnons", "method": {"name": "r²SCAN linear response, with a classical Monte Carlo", "program": "The DFT code and UppASD 6.0.2"}, "notes": ["These values belong to the calculated collinear order, which may well not be the real one, and another order would have others.", "The spins are turned slightly, with all the electrons free to relax, and the energy is mapped on E = −Σ J e·e over pairs of unit vectors, so a positive J favours parallel spins.", "The Curie–Weiss temperature is much rougher than an ordering temperature, and can have the wrong sign where couplings compete.", "A coupling's neighbours are the number of such pairs that an atom of its first site has, on average.", "The values leave out spin–orbit coupling.", "The remaining notes are on the crystal's structure and ground state.", "r²SCAN leaves the 4f electron of trivalent Ce at the Fermi level, which can make an insulator a metal. A partly filled 4f shell has several states in r²SCAN, and a calculation can end in one that is up to 0.1 eV per atom above the lowest.", "Without a U, r²SCAN can turn an insulating oxide or halide with moments into a metal.", "The magnetic orders were compared without spin–orbit coupling, which is strong on Ir, and can change which is lowest.", "r²SCAN can give a metal moments that are too large, or that the real one lacks, and can choose the wrong order."], "caution": "Some of these results are doubtful; see the notes after them.", "values": {"curie_temperature_K": 59, "mean_field_temperature_K": 80, "curie_weiss_temperature_K": 80, "model_keeps_the_order": true, "magnon_bandwidth_meV": 81, "spin_wave_stiffness_meV_Å2": 190, "exchange_stiffness_pJ_per_m": 0.54, "mean_spins_with_what_they_induce_μB": {"Ir": 1.0}, "chief_couplings": [{"pair": "Ir–Ir", "distance_Å": 5.82, "neighbours": 4, "J_meV": 2.91}, {"pair": "Ir–Ir", "distance_Å": 5.84, "neighbours": 2, "J_meV": 0.41}, {"pair": "Ir–Ir", "distance_Å": 5.86, "neighbours": 4, "J_meV": 2.29}, {"pair": "Ir–Ir", "distance_Å": 5.88, "neighbours": 2, "J_meV": 0.86}, {"pair": "Ir–Ir", "distance_Å": 8.23, "neighbours": 2, "J_meV": -0.69}, {"pair": "Ir–Ir", "distance_Å": 8.29, "neighbours": 2, "J_meV": -0.46}, {"pair": "Ir–Ir", "distance_Å": 8.29, "neighbours": 2, "J_meV": 0.26}]}, "structure": {"cell": {"a": 5.841, "b": 5.877, "c": 10.042, "beta": 124.99}, "sites": [["Sr", "4e", 0.2628, 0.0368, 0.7516], ["Ce", "2a", 0, 0, 0], ["Ir", "2d", 0.5, 0, 0.5], ["O", "4e", 0.1887, 0.0178, 0.266], ["O", "4e", 0.2668, 0.7066, 0.0411], ["O", "4e", 0.3438, 0.2293, 0.0418]], "relaxed_in": "r²SCAN", "starting_structure": "a measured one from the Crystallography Open Database"}, "ground_state": {"method": "r²SCAN", "program": "dft", "energy_above_hull_meV_per_atom": 15, "magnetic_order": "ferromagnetic", "kind_of_order_is_decided_in_this_method": false}, "notes_on_the_results": {"notes": ["An oxide or a halide without a gap is often a false metal, whose couplings can be far from the real crystal's.", "In this calculation it is a metal.", "All of one atom's couplings add up to: Ir +20.6 meV. The model fades them out between 12 and 24 Å, and each sum is of the faded ones, though the chief couplings are given whole.", "In the model this order is stable against every small turn, so no spiral, canting or other order lies lower.", "Moments this small change their size as they turn, which the model leaves out, so the temperatures may be wrong by a factor of two or more.", "The magnons are from linear spin-wave theory without anisotropy. Their stiffness is the geometric mean of three principal values that run from 170 to 210 meV Å². The higher magnons would be broadened by the electrons' spin flips. The model holds these small moments at a fixed size, so its magnons may be far off.", "The response is on a k-mesh of 360 points, with a smearing of 0.1 eV. The DFT code warned that this smearing is too wide for a gap on that mesh, so the couplings may be far from those at 0 K.", "A metal's distant couplings converge slowly. In our test on 142 metals of up to 16 atoms, by the force theorem, a k-mesh 1.5 times as fine, with the couplings faded out by 36 Å, changed the mean-field temperature by a median 1%. It changed those stiffnesses and magnon speeds that we would give as values by a median 3%, and one in ten by over 14%, and it reversed the order's stability against small turns in 9 of the metals.", "The remaining notes are on the crystal's structure and ground state.", "The gap with spin–orbit coupling isn't given, since it didn't pass our checks.", "The magnetic order is undecided, since the lowest states are too close to rank with confidence."]}, "run_times": {"this_property": ["r²SCAN single point (20 atoms, 60 k-points, spin-polarised, light settings): 19 s on 16 vCPUs (AMD EPYC).", "r²SCAN single point with exchange couplings (20 atoms, 360 k-points, spin-polarised): 4.2 min on 16 vCPUs (Intel Xeon).", "UppASD, classical Heisenberg Monte Carlo temperature scan with the model's ground state and spin waves (2 spins and 390 couplings per cell, supercells of some thousands of spins): 2.6 min on 2 vCPUs (AMD EPYC).", "Together these used 77 vCPU-minutes."]}}